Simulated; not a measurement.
{"formula": "Al2O3", "space_group": "C2/m", "property": "lattice thermal conductivity", "of": {"temperature_K": 600}, "method": {"name": "the phonons' Boltzmann equation with three-phonon, four-phonon and isotope scattering, and wave-like tunnelling between branches, on forces from r²SCAN", "program": "The DFT code, phono3py 4.13 and FourPhonon 1.3, with our own scripts for the force constants", "known_error": "In our test of r²SCAN near 300 K on 44 crystals that are bonded in three dimensions, it lay typically 13% above single crystals' measured values and 50% above polycrystals', and one in ten was off by a factor of 2."}, "notes": ["The conductivity is a mean over directions, for the perfect lattice as it is at 0 K, whether or not that survives to this temperature.", "The force constants were fitted to the forces in 70 randomly displaced supercells, with Born charges found by perturbation theory with r²SCAN.", "The strongest bonds set the cubic forces' share, which says little of a loosely held atom.", "The carriers' medians are weighted by the heat that each mode carries, and that of the free path needn't be the product of the other two. These medians follow whichever modes still carry the heat, so more scattering can raise them.", "Branches are counted from the lowest at each wavevector.", "The phonons' mesh has 126 wavevectors, and a listed mode's share of the heat is that of all its equivalent wavevectors together. The modes nearest Γ also stand for the longer waves that the mesh misses, so their shares, and those of the lowest frequencies, depend on the mesh.", "Tunnelling between branches is in the conductivity, and is left out of the shares of the heat and of the medians.", "An element's sites are numbered in the order in which the structure lists them.", "Wavevectors q are in the reciprocal axes of the conventional cell.", "The remaining notes are on the crystal's structure and ground state.", "A crystal with this formula and space group has been made, but this one began from another, predicted structure, and needn't have the same arrangement of atoms.", "The gap in r²SCAN is typically 20 to 30% too narrow, by our tests."], "values": {"conductivity_W_per_m_K": 13, "conductivity_by_axis_W_per_m_K": {"a": 13, "b": 15, "c": 9.7}, "isotopically_pure_conductivity_W_per_m_K": 13, "conductivity_in_100_nm_grains_W_per_m_K": 8.7, "conductivity_by_axis_within_one_100_nm_grain_W_per_m_K": {"a": 9.2, "b": 11, "c": 6.0}, "frequency_below_which_heat_is_carried_in_100_nm_grains_cm-1": {"50%": 142, "90%": 329}, "percent_of_heat_by_the_lowest_three_branches_in_100_nm_grains": 50, "lattice_thermal_diffusivity_mm2_per_s": 3.2, "isochoric_heat_capacity_MJ_per_m3_K": 3.95, "heat_carriers": {"median_free_path_nm": 39, "median_speed_km_per_s": 5.7, "median_lifetime_ps": 6.4, "percent_of_heat_capacity_that_carries_half_the_heat": 0.55}, "frequency_below_which_heat_is_carried_cm-1": {"50%": 118, "90%": 238}, "percent_of_heat_by_frequency_cm-1": {"0 to 50": 6, "50 to 100": 36, "100 to 150": 26, "150 to 200": 17, "200 to 250": 5, "250 to 300": 2, "300 to 350": 2, "350 to 400": 1, "over 400": 5}, "percent_of_heat_by_branch": {"1": 17, "2": 31, "3": 10, "4": 12, "5": 10, "6": 4, "7 to 120": 16}, "modes_that_carry_the_most_heat": [{"branch": 2, "at": "q = (0, 1/7, 0)", "equivalent_wavevectors": 2, "frequency_cm-1": 59, "speed_km_per_s": 7.0, "lifetime_ps": 34, "percent_of_heat": 4.2}, {"branch": 2, "at": "q = (0, 1/7, 1/3)", "equivalent_wavevectors": 4, "frequency_cm-1": 77, "speed_km_per_s": 6.4, "lifetime_ps": 20, "percent_of_heat": 3.8}, {"branch": 5, "at": "q = (0, 0, 1/3)", "equivalent_wavevectors": 2, "frequency_cm-1": 87, "speed_km_per_s": 9.2, "lifetime_ps": 15, "percent_of_heat": 3.4}, {"branch": 2, "at": "q = (1/3, 1/7, 0)", "equivalent_wavevectors": 4, "frequency_cm-1": 95, "speed_km_per_s": 6.5, "lifetime_ps": 13, "percent_of_heat": 3.2}, {"branch": 3, "at": "q = (0, 1/7, 0)", "equivalent_wavevectors": 2, "frequency_cm-1": 92, "speed_km_per_s": 11, "lifetime_ps": 10, "percent_of_heat": 2.9}, {"branch": 4, "at": "q = (1/3, 0, 0)", "equivalent_wavevectors": 2, "frequency_cm-1": 119, "speed_km_per_s": 9.7, "lifetime_ps": 8.1, "percent_of_heat": 2.9}, {"branch": 1, "at": "q = (0, 0, 1/3)", "equivalent_wavevectors": 2, "frequency_cm-1": 41, "speed_km_per_s": 5.2, "lifetime_ps": 39, "percent_of_heat": 2.8}, {"branch": 1, "at": "q = (0, 1/7, 1/3)", "equivalent_wavevectors": 4, "frequency_cm-1": 64, "speed_km_per_s": 6.4, "lifetime_ps": 12, "percent_of_heat": 2.4}], "heat_capacity_weighted_anharmonic_linewidth_percent_of_frequency": 1.6, "cubic_forces_at_classical_thermal_displacements_percent_of_harmonic": 16, "four_phonon_percent_of_heat_carrying_phonons_scattering": 4, "tunnelling_percent_of_conductivity": 12}, "structure": {"cell": {"a": 9.663, "b": 5.623, "c": 13.546, "beta": 90.57}, "sites": [["Al", "4e", 0.25, 0.25, 0], ["Al", "4i", 0.0027, 0, 0.1224], ["Al", "4i", 0.1664, 0, 0.6609], ["Al", "4i", 0.3246, 0, 0.2072], ["Al", "4i", 0.3329, 0, 0.4528], ["Al", "4i", 0.348, 0, 0.8396], ["Al", "8j", 0.0791, 0.2445, 0.34], ["O", "4i", 0.0037, 0, 0.7418], ["O", "4i", 0.1638, 0, 0.4063], ["O", "4i", 0.177, 0, 0.9165], ["O", "4i", 0.3211, 0, 0.0791], ["O", "4i", 0.3361, 0, 0.5874], ["O", "4i", 0.4945, 0, 0.7475], ["O", "8j", 0.0846, 0.2477, 0.5938], ["O", "8j", 0.0953, 0.2509, 0.0862], ["O", "8j", 0.2394, 0.2711, 0.2544]], "relaxed_in": "r²SCAN", "starting_structure": "a calculated one from the Alexandria database"}, "ground_state": {"method": "r²SCAN", "program": "dft", "energy_above_hull_meV_per_atom": 53, "magnetic_order": "none"}, "notes_on_the_results": {"notes": ["The conductivity would be 4% higher without four-phonon scattering, and unchanged in the relaxation-time approximation.", "Our own correction for the longest sound waves, which phono3py's mesh samples poorly, gives 16% of the conductivity.", "The grains' walls are taken to scatter every phonon. The conductivity in grains includes 1.5 W/(m K) of tunnelling, which was calculated again with the walls' scattering added to the modes' widths. The values by axis within one grain include tunnelling.", "Tunnelling isn't calculated again for the mean values without four-phonon scattering and with one isotope of each element, but is held at 1.5 W/(m K).", "By the fitted force constants, the lowest optical mode at Γ is 102 cm⁻¹, moving the atoms mostly along a, with 55% of its kinetic energy on Al (18% on Al7 and 10% on Al3) and 45% on O (12% on O9 and 11% on O7); and the lowest mode of the waves that double the cell, at q = (0, 0, 1/2), is 58 cm⁻¹, moving the atoms mostly along a, with 53% of its kinetic energy on Al (11% on Al1) and 47% on O (12% on O8). A mode can be low because its atoms are heavy, so these shares needn't show which atom is held most loosely.", "A separate calculation of its harmonic spectrum, by frozen waves, found no imaginary mode at its own wavevectors.", "The remaining notes are on the crystal's structure and ground state.", "The crystal lies 53 meV per atom above another structure of this formula, a measured one (COD 2300448) in space group R-3c."]}, "run_times": {"this_property": ["Drawing of randomly displaced supercells: 7 s on 4 vCPUs (AMD EPYC).", "r²SCAN single point, 74 runs: from 7 s (120 atoms, 4 k-points) to 39 s (200 atoms, 2×2×2 k-mesh) on 16 vCPUs (AMD EPYC), summing to 19 min.", "r²SCAN DFPT permittivity and Born charges with their ground state (40 atoms, 32 k-points, further k-points of its own for the field's response): 25 s on 16 vCPUs (AMD EPYC).", "phono3py and FourPhonon, phonon Boltzmann transport with three-phonon scattering and randomly sampled four-phonon processes, after a fit of force constants to given forces (40 atoms, 126 three-phonon q-points): 22 min on 16 vCPUs (AMD EPYC).", "Together these used 11 vCPU-hours."]}}